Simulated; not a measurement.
{"formula": "SrMn2As2", "space_group": "P-3m1", "property": "the elastic constants, and the bulk, shear and Young's moduli, in a hybrid", "method": {"name": "small strains in a hybrid, starting from the crystal as relaxed in HSEsol", "program": "dft", "run_in": "HSEsol", "as_run": ["The DFT code strained the relaxed crystal in HSEsol. Its stresses aren't corrected for its coarse k-mesh, since we make no such correction for a magnetic insulator."], "in_general": "The crystal is strained slightly along each independent direction, in the hybrid that relaxed it and its own magnetic order. Each cell's atoms are relaxed on a coarse k-mesh, and r²SCAN's change of stress on a fine one corrects for that, except in a magnetic or correlated insulator, or where a strain nearly closes r²SCAN's gap. The moduli are Hill's means at 0 K. The DFT code relaxes the crystal and each strained cell's atoms, and gives the stresses. Our own scripts combine them and fit the constants."}, "notes": ["The DFT code strained the relaxed crystal in HSEsol. Its stresses aren't corrected for its coarse k-mesh, since we make no such correction for a magnetic insulator."], "values": {"bulk_modulus_in_GPa": 58, "shear_modulus_in_GPa": 40, "Young's_modulus_in_GPa": 98}, "structure": {"cell": {"a": 4.293, "c": 7.233}, "sites": [["Sr", "1a", 0, 0, 0], ["Mn", "2d", "1/3", "2/3", 0.3803], ["As", "2d", "1/3", "2/3", 0.7332]], "relaxed_in": "HSEsol", "starting_structure": "a calculated one from the Materials Project"}, "notes_on_the_results": {"notes": ["Elastic constants in GPa (atoms relaxed under strains of about 1%, x along a and y in the plane of a and b): C₁₁ = 112, C₁₂ = 35.5, C₁₃ = 29.4, C₃₃ = 107, C₄₄ = 44.1, C₁₄ = 8.2.", "A polycrystal, by Hill's mean: bulk modulus 57.7 GPa, shear modulus 40.3 GPa, Young's modulus 98.1 GPa, Poisson's ratio 0.22."]}, "run_times": {"this_calculation": ["HSEsol relaxation in a fixed cell for the elastic constants, 5 runs (5 atoms, 75 k-points, spin-polarised): from 51 s (2 steps) to 8.3 min (4 steps) on 16 vCPUs, summing to 18 min."]}}